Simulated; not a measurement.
{"formula": "YFeNi4", "space_group": "P-6m2", "property": "orbital make-up of the electronic states", "method": {"name": "r²SCAN, with Löwdin's projections of the states", "program": "our DFT code", "known_error": "In our tests on 61 crystals, our DFT code and VASP agreed within 0.05 eV on a centre and 1 point on a share nine times in ten, but another choice of orbitals often changes a share by 10 to 60% of itself, and typically moves a centre by 0.1 eV, or by 0.3 for an early metal's d and 0.7 for a metal's p."}, "notes": ["Our DFT code projects the states on free atoms' orbitals, made orthogonal by Löwdin's method, and our own script averages over energy, so counts and shares are approximate.", "A shell's centre is the mean energy of the middle 80% of its filled states, over all its element's atoms, and its marks are the means around their 10% and 90% points. Its count includes its share of the bonds, so a formally empty shell has one too.", "Energies are from the Fermi level, and states are counted down to −12 eV, or −17 for Y 4d. A shell may have gaps between its marks, so its centre is a mean and needn't be a level. Weight in a distant band can pull a mark far out, and the centre too.", "Densities of states are of both spins, and are converged to about 5%, except beside narrow peaks and in dips. Those at the Fermi level are averaged over about 0.1 eV, so beside a steep edge they take in its tail.", "The rest of the states lies in shells that aren't named, such as most elements' outer s, or in no orbital, as between the atoms. Most metals' empty p shells aren't projected on, so their neighbours' counts and shares take in part of that weight.", "The d shell of Y is wide enough to take in part of the neighbours' states, so its weight in the filled states and at the Fermi level can be too high.", "The remaining notes are on the crystal's structure and ground state.", "r²SCAN puts the magnetic metals Cr, Fe and Co too low in energy beside many of their compounds, so one that has been made can seem unstable, most of all where that element is among its competing phases.", "r²SCAN can give a metal moments that are too large, or that the real one lacks, and can choose the wrong order."], "values": {"filled_shells": {"Y 4d": {"electrons_per_atom": 2.3, "centre_eV": -2.85, "lower_mark_eV": -5.2, "upper_mark_eV": -0.8}, "Fe 3d": {"electrons_per_atom": 6.6, "centre_eV": -3.38, "lower_mark_eV": -4.7, "upper_mark_eV": -1.1}, "Ni 3d": {"electrons_per_atom": 8.8, "centre_eV": -2.11, "lower_mark_eV": -3.7, "upper_mark_eV": -0.7}}, "states_at_the_fermi_level_per_eV_per_atom": 0.72, "mean_states_per_eV_per_atom_in_ranges_from_the_fermi_level": {"−1.5 to 0 eV": 1.47, "−0.3 to 0 eV": 0.87, "0 to 0.3 eV": 0.65, "0 to 1.5 eV": 0.8}, "shares_at_the_fermi_level_percent": {"Ni 3d": 58, "Fe 3d": 15, "Y 4d": 8, "the rest": 19}, "states_at_the_fermi_level_per_eV_per_atom_of_its_element": {"Y 4d": 0.36, "Fe 3d": 0.66, "Ni 3d": 0.62}}, "structure": {"cell": {"a": 4.942, "c": 3.874}, "sites": [["Y", "1a", 0, 0, 0], ["Fe", "1c", "1/3", "2/3", 0], ["Ni", "1e", "2/3", "1/3", 0], ["Ni", "3k", 0.5015, 0.4985, 0.5]], "relaxed_in": "r²SCAN", "starting_structure": "a calculated one from the Materials Project"}, "ground_state": {"method": "r²SCAN", "program": "our DFT code", "energy_above_hull_meV_per_atom": 56, "magnetic_order": "ferromagnetic"}, "notes_on_the_results": {"notes": ["Within 1.5 eV of the Fermi level the density of states, per eV and atom and averaged over about 0.1 eV, is highest (2.28) at −1.45 eV. Within 1.5 eV of the Fermi level it is lowest (0.52) at +1.25 eV.", "The remaining notes are on the crystal's structure and ground state.", "The crystal lies 56 meV per atom above another structure of this formula, one built by analogy with a form of YNi₄Si, in space group Cmmm."]}, "run_times": {"this_property": ["Our DFT code, r²SCAN single point with density of states (6 atoms, 576 k-points, 3,825-point k-mesh for the density of states, spin-polarised): 16 s on 16 vCPUs (AMD EPYC)."]}}